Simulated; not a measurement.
{"material": "TiN(001) on VN(001) (rock salt structure)", "family": "metal films on conducting carbides and nitrides", "design": {"metal": "TiN(001)", "substrate": "VN(001)"}, "interface": "TiN(001) on VN(001) (rock salt structure)", "metal_structure": "rock salt", "model": "A clean film on a clean face, at 0 K. It is strained to a common cell with at least six of its atoms to a layer, and never to a smaller one or a multiple of that, even where the two lattices match, so it usually meets the face at many different sites. The work of adhesion is the work to part them, or twice the metal's surface energy if that is less. The contact angle follows from it by the Young–Dupré equation.", "method": "r²SCAN+rVV10 with PAW at 450 eV, in the DFT code. The learned potential PET-MAD searched for the face's reconstruction and the film's placing, and DFT relaxed the lowest that it found, with the ceramic's lower half held and the film's outer layers rigid. There is no dipole correction. Each material's crystal and surface energy, and an insulator's band edges, were calculated once beforehand, and aren't among this design's timed runs.", "check_against_measurements": {"summary": "The work of adhesion was compared with published wetting, mostly read at second hand (Samsonov 1980, Xiao 1996, Nicholas 1998, Frage 2002, and others). Nearly all is of liquid drops, whose works were divided by 0.78, the median ratio of the liquids' measured tensions to the calculated surface energies. Only six pairs on these crystals were scored, too few for a verdict. Changes between Ag, Cu, Co and Ni on TiN were 0.89 J/m² off, against 1.68 for predicting none. The one change of substrate was 2.7 J/m² off, against a single doubtful angle for Co on ZrN, so the least change is supported only for a change of metal. On TiN and TiC, Ag, Cu, Co and Sn came out 0.5 to 1.2 J/m² too high. Pairs that reacted in the laboratory or were disputed were left out, though some are allowed here, such as Co on TiC. The angle was not scored, and the height is unchecked. Those six are all on the rock salt structure. Two that were found later, Cu on Mo₂C and Ag on Ti₂SnC, were missed by 0.1 and 0.2 J/m². The second was calculated to wet fully, so its value is just twice silver's surface energy. The other structures are unchecked, as are films of Sb, Bi and compounds.", "properties": {"work of adhesion": {"bar": "missed, with an error in a change of 1.30 J/m² where at most 0.45 was allowed, on 4 independent changes where 8 were needed", "least_change_taken_as_resolved": "1.5 J/m²"}}}, "warnings": ["The film is perfectly ordered, and none of its elements is let gather at a face. Its contact angle is only formal."], "caution": "Some of these results are doubtful; see the notes after them.", "work_of_adhesion_J_per_m2": 1.34, "work_to_part_J_per_m2": 1.34, "work_to_part_before_sides_relax_J_per_m2": 2.19, "work_to_part_by_PET_MAD_J_per_m2": 0.57, "given_back_as_sides_relax_J_per_m2": {"film": 0.74, "ceramic": 0.11}, "contact_angle_degrees": 105, "metal_surface_energy_J_per_m2": 1.78, "ceramic_surface_energy_mean_of_both_faces_J_per_m2": 1.33, "first_layer_above_highest_ceramic_atom_angstrom": 2.54, "first_layer_to_nearest_ceramic_atom": {"N–V": {"least_angstrom": 2.76, "mean_angstrom": 3.16, "film_atoms": 5, "film_atoms_near_the_least": 1, "near_means_within_angstrom": 0.35}, "N–N": {"least_angstrom": 2.88, "mean_angstrom": 2.96, "film_atoms": 5, "film_atoms_near_the_least": 4, "near_means_within_angstrom": 0.35}, "Ti–V": {"least_angstrom": 3.02, "mean_angstrom": 3.05, "film_atoms": 5, "film_atoms_near_the_least": 5, "near_means_within_angstrom": 0.35}, "Ti–N": {"least_angstrom": 1.98, "mean_angstrom": 2.83, "film_atoms": 5, "film_atoms_near_the_least": 1, "near_means_within_angstrom": 0.35}}, "in_the_top_angstrom_of_a_cell_of_the_bare_face": "1 N and 1 V", "area_angstrom2": 41.9, "film_principal_strains": [-0.0313, -0.0313], "angle_as_laid_between_film_shortest_in_plane_bond_and_face_shortest_repeat_degrees": 8.1, "k_mesh": [4, 4, 1], "structure_relaxed_by_PET_MAD": {"cell_angstrom": [[2.894, 5.788, 0.0], [-5.788, 2.894, 0.0], [0.0, 0.0, 26.57]], "elements": ["V", "V", "V", "V", "V", "N", "N", "N", "N", "N", "V", "V", "V", "V", "V", "N", "N", "N", "N", "N", "V", "V", "V", "V", "V", "N", "N", "N", "N", "N", "V", "V", "V", "V", "V", "N", "N", "N", "N", "N", "Ti", "Ti", "Ti", "Ti", "Ti", "N", "N", "N", "N", "N", "Ti", "Ti", "Ti", "Ti", "Ti", "N", "N", "N", "N", "N", "Ti", "Ti", "Ti", "Ti", "Ti", "N", "N", "N", "N", "N", "Ti", "Ti", "Ti", "Ti", "Ti", "N", "N", "N", "N", "N"], "positions_angstrom": [[-1.433, 4.339, 5.735], [-1.433, 7.233, 5.735], [-4.327, 4.339, 5.735], [1.461, 4.339, 5.735], [-1.433, 1.445, 5.735], [-2.883, 5.787, 5.5], [-5.777, 2.893, 5.5], [0.011, 2.893, 5.5], [0.011, 5.787, 5.5], [-2.883, 2.893, 5.5], [-2.894, 2.894, 7.63], [-2.894, 5.788, 7.63], [0.0, 0.0, 7.63], [-0.0, 2.894, 7.63], [-0.0, 5.788, 7.63], [-1.447, 4.341, 7.63], [-1.447, 7.235, 7.63], [-4.341, 4.341, 7.63], [1.447, 4.341, 7.63], [-1.447, 1.447, 7.63], [-1.391, 4.333, 9.969], [-1.43, 7.295, 9.882], [-4.338, 4.28, 9.884], [1.384, 4.339, 9.881], [-1.517, 1.471, 9.881], [-2.886, 5.793, 9.724], [-0.036, 0.002, 9.716], [-0.001, 2.86, 9.712], [-0.021, 5.801, 9.704], [-2.866, 2.932, 9.707], [-2.99, 2.882, 11.677], [-2.918, 5.857, 11.658], [-5.714, 2.832, 11.692], [0.112, 2.945, 11.676], [-0.002, 5.761, 11.675], [-1.462, 4.302, 12.082], [-1.416, 7.209, 11.916], [-4.353, 4.364, 11.886], [1.474, 4.376, 11.911], [-1.441, 1.437, 11.779], [-2.015, 14.592, 14.758], [-4.337, 12.879, 14.16], [-6.635, 11.126, 14.746], [-6.061, 15.175, 14.774], [-2.595, 10.559, 14.74], [-2.332, 12.576, 14.652], [-4.614, 10.869, 14.645], [-4.037, 14.865, 14.666], [-6.325, 13.155, 14.669], [-2.879, 8.528, 14.561], [-2.881, 8.527, 16.795], [-2.322, 12.575, 16.806], [-4.616, 10.857, 16.8], [-4.039, 14.873, 16.808], [-6.335, 13.151, 16.805], [-2.013, 14.601, 16.791], [-4.327, 12.865, 16.82], [-6.639, 11.128, 16.785], [-6.063, 15.178, 16.798], [-2.59, 10.551, 16.783], [-2.01, 14.603, 18.958], [-4.326, 12.866, 18.958], [-6.641, 11.13, 18.958], [-6.062, 15.182, 18.958], [-2.589, 10.551, 18.958], [-2.3, 12.577, 18.958], [-4.615, 10.841, 18.958], [-4.036, 14.892, 18.958], [-6.352, 13.156, 18.958], [-2.879, 8.525, 18.958], [-2.879, 8.525, 21.07], [-2.3, 12.577, 21.07], [-4.615, 10.841, 21.07], [-4.036, 14.892, 21.07], [-6.352, 13.156, 21.07], [-2.01, 14.603, 21.07], [-4.326, 12.866, 21.07], [-6.641, 11.13, 21.07], [-6.062, 15.182, 21.07], [-2.589, 10.551, 21.07]]}, "structure_relaxed_by_DFT": {"cell_angstrom": [[2.894, 5.788, 0.0], [-5.788, 2.894, 0.0], [0.0, 0.0, 26.57]], "elements": ["V", "V", "V", "V", "V", "N", "N", "N", "N", "N", "V", "V", "V", "V", "V", "N", "N", "N", "N", "N", "V", "V", "V", "V", "V", "N", "N", "N", "N", "N", "V", "V", "V", "V", "V", "N", "N", "N", "N", "N", "Ti", "Ti", "Ti", "Ti", "Ti", "N", "N", "N", "N", "N", "Ti", "Ti", "Ti", "Ti", "Ti", "N", "N", "N", "N", "N", "Ti", "Ti", "Ti", "Ti", "Ti", "N", "N", "N", "N", "N", "Ti", "Ti", "Ti", "Ti", "Ti", "N", "N", "N", "N", "N"], "positions_angstrom": [[-1.433, 4.339, 5.735], [-1.433, 7.233, 5.735], [-4.327, 4.339, 5.735], [1.461, 4.339, 5.735], [-1.433, 1.445, 5.735], [-2.883, 5.787, 5.5], [-5.777, 2.893, 5.5], [0.011, 2.893, 5.5], [0.011, 5.787, 5.5], [-2.883, 2.893, 5.5], [-2.894, 2.894, 7.63], [-2.894, 5.788, 7.63], [0.0, 0.0, 7.63], [0.0, 2.894, 7.63], [0.0, 5.788, 7.63], [-1.447, 4.341, 7.63], [-1.447, 7.235, 7.63], [-4.341, 4.341, 7.63], [1.447, 4.341, 7.63], [-1.447, 1.447, 7.63], [-1.452, 4.334, 9.874], [-1.434, 7.218, 9.784], [-4.313, 4.346, 9.77], [1.446, 4.337, 9.776], [-1.447, 1.445, 9.763], [-2.878, 5.794, 9.707], [0.01, -0.001, 9.71], [-0.008, 2.887, 9.704], [0.003, 5.767, 9.707], [-2.893, 2.896, 9.705], [-3.034, 2.889, 11.636], [-2.901, 5.913, 11.64], [-5.787, 2.867, 11.656], [0.022, 2.755, 11.632], [0.126, 5.798, 11.64], [-1.448, 4.325, 11.95], [-1.427, 7.213, 11.866], [-4.332, 4.344, 11.846], [1.43, 4.32, 11.846], [-1.45, 1.451, 11.821], [-2.036, 14.649, 14.58], [-4.342, 12.949, 13.93], [-6.635, 11.23, 14.566], [-6.047, 15.243, 14.58], [-2.63, 10.644, 14.57], [-2.342, 12.66, 14.572], [-4.621, 10.945, 14.572], [-4.056, 14.937, 14.578], [-6.335, 13.226, 14.577], [-2.89, 8.603, 14.418], [-2.89, 8.6, 16.668], [-2.338, 12.648, 16.664], [-4.63, 10.94, 16.662], [-4.046, 14.94, 16.664], [-6.338, 13.231, 16.662], [-2.019, 14.683, 16.657], [-4.338, 12.94, 16.728], [-6.655, 11.198, 16.653], [-6.08, 15.258, 16.658], [-2.596, 10.623, 16.653], [-2.022, 14.676, 18.837], [-4.337, 12.939, 18.837], [-6.653, 11.203, 18.837], [-6.074, 15.254, 18.837], [-2.601, 10.624, 18.837], [-2.312, 12.65, 18.837], [-4.627, 10.913, 18.837], [-4.048, 14.965, 18.837], [-6.363, 13.228, 18.837], [-2.89, 8.598, 18.837], [-2.89, 8.598, 20.95], [-2.312, 12.65, 20.95], [-4.627, 10.913, 20.95], [-4.048, 14.965, 20.95], [-6.363, 13.228, 20.95], [-2.022, 14.676, 20.95], [-4.337, 12.939, 20.95], [-6.653, 11.203, 20.95], [-6.074, 15.254, 20.95], [-2.601, 10.624, 20.95]]}, "notes_on_the_results": {"known_limit": "The work to part is the strained film's, while the metal's surface energy is the unstrained one. The contact angle, the cap on the work of adhesion and any interface energy therefore mix the two, and may be biased where the strain changes the film's area by over 5%, as it does in this cell. The size of that bias wasn't calculated. ", "warnings": ["The first layer has been pulled out of shape. For 1 of its 5 Ti, the nearest atom of the film's other layers is 2.80 Å away, against 2.11 Å as it was laid. Parting the film just behind that layer wasn't calculated."]}, "run_times": ["search of a film's placings with PET-MAD (80 atoms): 46 s on 16 vCPUs (AMD EPYC).", "r²SCAN+rVV10 relaxation of a slab, 5 runs (40 to 80 atoms): 26 to 370 s each on 16 vCPUs (AMD EPYC, Intel Xeon)."]}